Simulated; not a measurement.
{"formula": "InVCl4", "space_group": "C2/c", "property": "effective masses", "method": {"name": "r²SCAN+U+rVV10 without spin–orbit coupling or phonons, as the bare bands' conductivity masses, averaged over each edge's carriers at 300 K", "program": "The DFT code and BoltzTraP2 26.3.1", "known_error": "We have no test on magnets, whose masses depend strongly on the functional and the U."}, "notes": ["A carrier's mass is the harmonic mean over directions.", "The distance to the next band is the least at one k-point, among the states within 0.1 eV of the edge.", "A density-of-states mass is that of one band with both spins which would hold as many carriers.", "Spin–orbit coupling on its heavy atoms can change the masses markedly.", "The moments are held in their order, which a real crystal may have lost at 300 K. Another order, even of nearly the same energy, can halve or double a heavy mass.", "These masses can depend strongly on the U, and with the same U two codes differed by a quarter in one of our tests. Real carriers in such a crystal may hop as small polarons, which are left out.", "Coordinates of k are in the reciprocal axes of the conventional cell.", "The remaining notes are on the crystal's structure and ground state.", "In our tests on five chlorides and bromides, the gap in r²SCAN with a U was up to 1.5 eV too narrow.", "r²SCAN+U+rVV10 can choose the wrong magnetic order, or give one to a crystal that really has none."], "caution": "Some of these results are doubtful; see the notes after them.", "values": {"electron_mass_mₑ": 2.9, "electron_masses_by_direction_mₑ": {"along a": 1.1, "normal to the ab plane": 16, "along b": 23}, "electron_density_of_states_mass_mₑ": 5.2, "effective_density_of_conduction_states_at_300_K_per_cm3": 3e+20, "conduction_bottom_at": "zone-boundary point k = (0.5, 0.5, 0)", "distance_to_the_next_conduction_band_of_its_spin_eV": 0.0, "distance_to_the_conduction_bottom_of_the_other_spin_eV": 1.31, "hole_mass_mₑ": 1.0, "hole_masses_by_direction_mₑ": {"along a": 0.39, "normal to the ab plane": 5.3, "along b": 5.7}, "hole_density_of_states_mass_mₑ": 2.0, "effective_density_of_valence_states_at_300_K_per_cm3": 7.1e+19, "valence_top_at": "near k = (0.51, 0.06, −0.22)", "distance_to_the_next_valence_band_of_its_spin_eV": 0.27, "distance_to_the_valence_top_of_the_other_spin_eV": 0.15}, "structure": {"cell": {"a": 8.959, "b": 12.908, "c": 6.075, "beta": 116.7}, "sites": [["In", "4e", 0, 0.1476, 0.25], ["V", "4e", 0, 0.573, 0.25], ["Cl", "8f", 0.1727, 0.4448, 0.1922], ["Cl", "8f", 0.1571, 0.2959, 0.687]], "relaxed_in": "r²SCAN+U+rVV10 (U = 1 eV on V)", "starting_structure": "a calculated one from the Alexandria database"}, "ground_state": {"method": "r²SCAN+U+rVV10", "program": "dft", "energy_above_hull_meV_per_atom": 136, "magnetic_order": "ferromagnetic", "kind_of_order_is_decided_in_this_method": false}, "notes_on_the_results": {"notes": ["The gap of these bands, 0.78 eV, is well under HSE06's, 1.67, but HSE06 can overstate the gaps of such compounds, so either may be the nearer.", "The remaining notes are on the crystal's structure and ground state.", "The crystal's relaxation moved far from the starting structure.", "The magnetic order is undecided, since the lowest states are too close to rank with confidence.", "The gap depends on the order: in r²SCAN+U+rVV10 and on the same k-points, another state, with opposed spins and no net moment, has a gap that is 0.13 eV wider."]}, "run_times": {"this_property": ["r²SCAN+U+rVV10 single point with band energies, 7 runs (12 atoms, 192 k-points, spin-polarised): from 23 s (bands at 1 k-point) to 64 s (bands at 320 k-points) on 16 vCPUs (Intel Xeon), summing to 5.4 min.", "BoltzTraP2, band interpolation and Boltzmann transport (12 atoms, 6 bands, 806 irreducible k-points): 35 s on 4 vCPUs (Intel Xeon).", "Together these used 88 vCPU-minutes."]}}